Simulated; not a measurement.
{"formula": "Cs2OsBr2Cl4", "space_group": "I4/mmm", "property": "a calculation that gave no result", "of": {"calculation": "magnetocrystalline anisotropy", "settings": {"functional": "r2SCAN", "self-consistent": false}}, "method": {"name": "magnetocrystalline anisotropy, for the crystal as relaxed in r²SCAN+rVV10", "program": "dft"}, "notes": ["The remaining notes are on the crystal's structure and ground state.", "Without a U, the gap in r²SCAN+rVV10 of a compound with moments on an open d shell can be several times too narrow.", "The magnetic orders were compared without spin–orbit coupling, which is strong on Os, and can change which is lowest.", "r²SCAN+rVV10 can choose the wrong magnetic order, or give one to a crystal that really has none."], "caution": "The crystal's structure or ground state is in some doubt; see the notes after the results.", "structure": {"cell": {"a": 7.35, "c": 10.105}, "sites": [["Cs", "4d", 0, 0.5, 0.25], ["Os", "2a", 0, 0, 0], ["Br", "4e", 0, 0, 0.2482], ["Cl", "8h", 0.2252, 0.2252, 0]], "relaxed_in": "r²SCAN+rVV10", "starting_structure": "a calculated one, made by putting other elements into a structure from the Materials Project or the Crystallography Open Database and relaxing it with the learned potential PET-OMat"}, "ground_state": {"method": "r²SCAN+rVV10", "program": "dft", "energy_above_hull_meV_per_atom": 1, "magnetic_order": "antiferromagnetic"}, "notes_on_the_results": {"notes": ["The anisotropy is not settled, since second variation couldn't be solved, and self-consistent runs alone aren't made for an order of so low a symmetry. The finest k-mesh has 75 points, with a smearing of 0.1 eV.", "The remaining notes are on the crystal's structure and ground state.", "By the formula's charges, its Os has four 5d electrons, and in an octahedron spin–orbit coupling usually leaves such an ion with no moment (J = 0). So the real crystal may well have no moments on Os, and no order of them. In our tests K₂OsBr₆ and Ba₂YIrO₆ kept their moments even with the coupling, though both are really non-magnetic (Warzanowski et al., doi:10.1103/PhysRevB.108.125120, 2023; and Hammerath et al., arXiv:1707.06027, 2017)."]}, "run_times": {"this_calculation": ["r²SCAN single point with force-theorem magnetic anisotropy (18 atoms, 30 k-points, spin-polarised): 66 s on 16 vCPUs (Intel Xeon).", "r²SCAN single point with force-theorem magnetic anisotropy, stopped by an error (18 atoms, 75 k-points, spin-polarised): 2.1 min on 16 vCPUs (Intel Xeon).", "r²SCAN single point, 2 runs (18 atoms, spin-polarised): 21 s (30 k-points) and 41 s (75 k-points) on 16 vCPUs (Intel Xeon).", "pymatgen, Ewald sums of magnetic dipoles: 1 s on 4 vCPUs (Intel Xeon).", "Together these used 68 vCPU-minutes."]}}